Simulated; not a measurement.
{"formula": "CaAu8Zn2", "space_group": "C2/m", "property": "orbital make-up of the electronic states", "method": {"name": "r²SCAN, with Löwdin's projections of the states", "program": "our DFT code", "known_error": "In our tests on 61 crystals, our DFT code and VASP agreed within 0.05 eV on a centre and 1 point on a share nine times in ten, but another choice of orbitals often changes a share by 10 to 60% of itself, and typically moves a centre by 0.1 eV, or by 0.3 for an early metal's d and 0.7 for a metal's p."}, "notes": ["Our DFT code projects the states on free atoms' orbitals, made orthogonal by Löwdin's method, and our own script averages over energy, so counts and shares are approximate.", "A shell's centre is the mean energy of the middle 80% of its filled states, over all its element's atoms, and its marks are the means around their 10% and 90% points. Its count includes its share of the bonds, so a formally empty shell has one too.", "In our tests against measurement (in arXiv:1505.05245 and arXiv:2007.11150), r²SCAN put the d states of Zn and Cd 1.6 to 3.2 eV too high.", "Energies are from the Fermi level, and states are counted down to −12 eV, or −17 for Zn 3d. A shell may have gaps between its marks, so its centre is a mean and needn't be a level. Weight in a distant band can pull a mark far out, and the centre too.", "Densities of states are of both spins, and are converged to about 5%, except beside narrow peaks and in dips. Those at the Fermi level are averaged over about 0.1 eV, so beside a steep edge they take in its tail.", "The empty d shell of Ca is projected on for the shares, and not for the counts.", "The d shell of Ca is wide enough to take in part of the neighbours' states, so its weight at the Fermi level can be too high.", "These states are calculated without spin–orbit coupling, which would split Au 5d."], "caution": "Some of these results are doubtful; see the notes after them.", "values": {"filled_shells": {"Au 5d": {"electrons_per_atom": 9.8, "centre_eV": -4.59, "lower_mark_eV": -6.3, "upper_mark_eV": -3.0}, "Zn 3d": {"electrons_per_atom": 10.0, "centre_eV": -7.73, "lower_mark_eV": -8.0, "upper_mark_eV": -6.5}}, "states_at_the_fermi_level_per_eV_per_atom": 0.21, "mean_states_per_eV_per_atom_in_ranges_from_the_fermi_level": {"−1.5 to 0 eV": 0.28, "−0.3 to 0 eV": 0.24, "0 to 0.3 eV": 0.21, "0 to 1.5 eV": 0.25}, "shares_at_the_fermi_level_percent": {"Au 5d": 16, "Ca 3d": 10, "the rest": 73}, "states_at_the_fermi_level_per_eV_per_atom_of_its_element": {"Ca 3d": 0.24, "Au 5d": 0.047, "Zn 3d": 0.004}}, "structure": {"cell": {"a": 15.179, "b": 3.953, "c": 6.933, "beta": 110.38}, "sites": [["Ca", "2a", 0, 0, 0], ["Au", "4i", 0.1031, 0, 0.4644], ["Au", "4i", 0.1791, 0, 0.9246], ["Au", "4i", 0.341, 0, 0.7618], ["Au", "4i", 0.4568, 0, 0.2815], ["Zn", "4i", 0.2854, 0, 0.3316]], "relaxed_in": "r²SCAN", "starting_structure": "a calculated one from the Alexandria database"}, "ground_state": {"method": "r²SCAN", "program": "our DFT code", "energy_above_hull_meV_per_atom": 39, "magnetic_order": "none"}, "notes_on_the_results": {"notes": ["Within 1.5 eV of the Fermi level the density of states, per eV and atom and averaged over about 0.1 eV, is highest (0.36) at the upper end of that range. Within 1.5 eV of the Fermi level it is lowest (0.21) at +0.35 eV.", "The rest of the states lies in shells that aren't named, such as most elements' outer s, or in no orbital, as between the atoms. At the Fermi level it is so large that the named shells are a poor description. Most metals' empty p shells aren't projected on, so their neighbours' counts and shares take in part of that weight."]}, "run_times": {"this_property": ["Our DFT code, r²SCAN single point with density of states, 2 runs (11 atoms, 486 k-points, 2,890-point k-mesh for the density of states): 80 s to 2.0 min each on 16 vCPUs (AMD EPYC).", "Of these, the runs added for the analysis of the shells (methods run: r²SCAN) used 21 vCPU-minutes.", "Of these, the runs added for the analysis of the Fermi level (methods run: r²SCAN) used 32 vCPU-minutes.", "A calculation may also rest on runs that weren't added for it."]}}